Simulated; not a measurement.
{"material": "amorphous La₅₀Hf₄₀Bi₁₀ oxide", "nominal_atomic_percent": {"Bi": 3.7, "Hf": 14.81, "La": 18.52, "O": 62.96}, "how_its_cells_were_made": "The learned potential PET-MAD-S 1.6 cooled 6 melts of about 99 atoms (starting temperature 4400 to 4500 K) at 97 to 99 K/ps, with its pressure corrected to DFT's, to 45% of their starting temperature, and then to 300 K in a few ps. VASP, in r²SCAN+rVV10 without spin, then relaxed each glass's atoms and volume at 0 K. Springs kept the hot anions from pairing. So fast a quench leaves more disorder than a real glass has, and the composition may really crystallise or unmix.", "cell": "Number 3 of 6. One cell's values scatter about the glass's.", "atoms_in_the_cell": {"Bi": 4, "Hf": 14, "La": 18, "O": 61}, "structure": {"method": "A learned potential's quench, last relaxed in r²SCAN+rVV10 by our DFT code.", "cubic_cell_side_angstrom": 11.391, "positions_angstrom": {"Bi": [[4.68, 8.99, 8.07], [7.24, 7.59, 9.44], [7.56, 0.19, 3.26], [8.23, 6.05, 1.33]], "Hf": [[2.56, 6.66, 7.05], [10.01, 8.82, 3.27], [0.49, 6.42, 2.37], [9.96, 0.61, 0.76], [9.83, 10.48, 9.05], [10.07, 2.85, 9.98], [1.31, 3.5, 8.09], [6.14, 3.19, 4.32], [7.02, 3.87, 10.18], [0.93, 9.05, 8.21], [8.0, 9.33, 0.74], [1.19, 0.45, 3.18], [5.28, 4.66, 1.5], [3.92, 2.77, 10.26]], "La": [[2.37, 9.02, 4.43], [3.13, 6.39, 10.53], [8.61, 3.92, 6.88], [10.32, 6.93, 6.18], [4.26, 1.14, 1.73], [6.49, 0.42, 9.62], [5.03, 4.48, 7.4], [3.48, 0.8, 6.71], [1.21, 3.57, 0.95], [4.69, 8.76, 1.59], [11.04, 0.99, 6.26], [9.57, 3.4, 3.29], [1.19, 9.24, 0.95], [5.53, 7.03, 4.78], [7.6, 10.01, 6.44], [1.84, 0.16, 10.11], [2.52, 3.78, 4.59], [10.72, 6.37, 10.03]], "O": [[10.42, 2.61, 0.63], [11.04, 1.52, 3.91], [8.74, 10.82, 10.89], [0.24, 9.57, 10.14], [7.03, 4.84, 8.46], [8.51, 1.49, 1.99], [10.3, 8.67, 8.09], [7.96, 2.41, 4.88], [2.74, 10.1, 8.28], [1.32, 5.07, 6.85], [5.8, 1.3, 3.46], [10.09, 5.3, 1.94], [5.16, 6.52, 2.2], [4.72, 8.9, 3.87], [0.29, 9.94, 3.4], [9.37, 10.37, 1.98], [6.51, 4.76, 5.57], [1.48, 7.15, 8.9], [3.56, 4.36, 0.35], [8.81, 7.69, 10.93], [1.61, 2.4, 6.37], [5.68, 2.89, 0.2], [1.14, 8.04, 6.42], [9.14, 8.91, 5.08], [2.56, 1.82, 8.72], [8.15, 2.2, 9.66], [6.35, 8.72, 11.07], [3.66, 5.72, 5.59], [3.14, 8.61, 11.23], [1.04, 4.61, 3.07], [2.86, 10.65, 2.27], [4.61, 2.71, 5.74], [10.66, 0.86, 10.13], [7.09, 4.26, 2.63], [5.52, 2.69, 8.97], [9.09, 0.12, 7.49], [0.3, 10.99, 7.96], [1.08, 6.03, 0.37], [2.33, 2.05, 2.82], [6.56, 10.57, 1.61], [0.46, 0.21, 1.21], [4.51, 3.71, 3.1], [8.93, 4.53, 10.63], [0.39, 4.0, 9.93], [1.96, 11.34, 5.06], [2.51, 1.93, 0.06], [7.83, 9.59, 8.8], [6.22, 5.49, 11.15], [10.7, 2.75, 7.92], [4.46, 0.61, 10.55], [11.12, 7.28, 4.02], [9.78, 5.7, 8.06], [8.12, 8.07, 2.37], [10.75, 7.95, 1.5], [3.72, 8.33, 6.34], [3.08, 4.25, 9.02], [6.46, 8.08, 6.73], [4.13, 6.62, 8.34], [2.13, 7.64, 2.53], [9.7, 4.8, 5.21], [5.51, 11.02, 7.43]]}}, "density": {"method": "The volume that VASP's r²SCAN+rVV10 gave after the learned potential's quench.", "known_error": "It was 4% from the measured density (root mean square) in 45 oxide glasses and dense films.", "g_per_cm3": 7.65}, "thermal_conductivity": {"method": "Calculated by the harmonic theory of Allen and Feldman, in r²SCAN+rVV10 without spin, by our plane-wave PAW DFT code. That relaxed the cell's atoms again at its volume, to 0.003 eV/Å, and found its force constants by perturbation theory, at 500 eV and Γ. They were interpolated to 4×4×4 wavevectors, with the long-ranged forces of the Born charges. A mode's diffusivity sums its couplings to the others by the heat flux, and we gave that sum's delta function a Gaussian's standard deviation of 0.93 meV, which is four spacings of the lower half of the modes. The modes have Bose–Einstein statistics, and the structure is frozen at every temperature. Anharmonicity, the long free paths of sound waves, any electrons' heat and a film's interfaces are left out.", "known_error": "It usually reads low, and it failed its check on films. For about 55 bulk oxide glasses at room temperature, it gave a median 0.8 of the measured value, and 0.65 to 1.1 for eight in ten. About a quarter of those were measured as diffusivities, which we multiplied by our own heat capacities. For 19 oxide and nitride films the median was 0.8 too, but that range was 0.5 to 1.6, and it predicted the changes between one laboratory's films no better than assuming none. In–Zn and In–Ga–Zn oxides read 0.45 to 0.75, and no oxide of Hf or Zr could be checked. Other temperatures are nearly unchecked, and the cold values can be much lower still, as Si₃N₄'s was at 100 K.", "at_300_k_w_per_m_k": 0.671, "along_x_y_and_z_at_300_k_w_per_m_k": [0.664, 0.694, 0.655], "by_temperature_w_per_m_k": {"100 K": 0.374, "150 K": 0.494, "200 K": 0.577, "250 K": 0.633, "300 K": 0.671, "400 K": 0.715, "500 K": 0.739, "600 K": 0.753}}, "dielectric_response": {"method": "Perturbation theory in r²SCAN+rVV10 by our DFT code, on a shifted 2×2×2 mesh, with the ions' part from the harmonic modes at Γ. One soft mode can dominate that part in a cell.", "known_error": "These weren't themselves checked against measurements. In 356 oxide cells both constants were a median 2% above those of a method in VASP, whose static constant erred by about 25% against measured oxides. That one was 1.6 to 1.8 times too high for five of nine films with much La or Zr, and only 0.4 to 0.6 of the four highest measured constants, those of Nb₂O₅, SrTa₂O₆, LaLuO₃ and a bismuth borate.", "electronic_dielectric_constant": 4.4, "static_dielectric_constant": 23.5, "mean_born_charges_e": {"Bi": 3.87, "Hf": 4.77, "La": 4.19, "O": -2.59}}, "run_times": ["r²SCAN+rVV10 relaxation, perturbation theory with a field and Allen–Feldman sums in our DFT code (97 atoms): 792 s on 16 vCPUs (AMD EPYC)."]}